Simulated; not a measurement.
{"formula": "Sr3ScHf2O9", "space_group": "P-3m1", "property": "Bader charges", "method": {"name": "r²SCAN, with Bader's analysis of the density", "program": "our DFT code", "known_error": "In our tests on over 100 crystals, our DFT code's and VASP's mean charges of an element differed by 0.01 e in the median, and by about 0.3 e at most, in perchlorates, where our DFT code's match a calculation with all the electrons."}, "notes": ["A Bader charge is not an oxidation state: in a salt it's usually smaller, and in an alloy it also counts how the atoms share the space.", "Our own script averages the atoms' charges, and gives any maximum of the density on a bond between two like atoms of a non-metal or metalloid to those atoms.", "Electrons between the atoms, as in an electride, count as an atom's unless the density has a maximum there.", "The values leave out spin–orbit coupling.", "The remaining notes are on the crystal's structure and ground state.", "r²SCAN can give a metal moments that are too large, or that the real one lacks, and can choose the wrong order."], "caution": "The crystal's structure or ground state is in some doubt; see the notes after the results.", "structure": {"cell": {"a": 5.819, "c": 7.136}, "sites": [["Sr", "1a", 0, 0, 0], ["Sr", "2d", "1/3", "2/3", 0.3409], ["Sc", "1b", 0, 0, 0.5], ["Hf", "2d", "1/3", "2/3", 0.8317], ["O", "3e", 0.5, 0, 0], ["O", "6i", 0.1674, 0.8326, 0.6671]], "relaxed_in": "r²SCAN", "starting_structure": "a calculated one from the Alexandria database"}, "values": {"mean_charges_e": {"Sr": 1.65, "Sc": 2.1, "Hf": 2.67, "O": -1.38}, "mean_basin_volumes_Å3": {"Sr": 17.4, "Sc": 7.9, "Hf": 9.5, "O": 14.5}}, "ground_state": {"method": "r²SCAN", "program": "our DFT code", "energy_above_hull_meV_per_atom": 84, "magnetic_order": "ferromagnetic", "kind_of_order_is_decided_in_this_method": false}, "notes_on_the_results": {"notes": ["The remaining notes are on the crystal's structure and ground state.", "The magnetic order is undecided, since the lowest states are too close to rank with confidence.", "The ground state's Fermi level lies about 0.3 eV below a gap of about 4.4 eV, with 1 hole between them for every 15 atoms. The crystal's carriers and moments are those of holes in its anions' p bands. A functional without exact exchange spreads such holes too far, and so can a hybrid on the same symmetric structure. A real crystal would probably trap them, on single anions or in bonds between two, and not be a magnetic metal."]}, "run_times": {"this_property": ["Our DFT code, r²SCAN single point with Bader charges (15 atoms, 525 k-points, spin-polarised): 31 s on 16 vCPUs (AMD EPYC)."]}}